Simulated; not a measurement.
{"formula": "Ag2SnV3S6", "space_group": "P-62m", "property": "altermagnetism and spin splitting", "method": {"name": "r²SCAN", "program": "dft", "known_error": "Its classing of a given order agreed with a second analysis for all 137 antiferromagnets in our tests, so it is as sure as the calculated order and structure."}, "notes": ["The values leave out spin–orbit coupling.", "The remaining notes are on the crystal's structure and ground state.", "Without a U, r²SCAN can turn an insulating sulfide or selenide with moments into a metal, as r²SCAN did GaV₄S₈ in our tests, though most such metals had no gap in HSE06 either."], "caution": "The crystal's structure or ground state is in some doubt; see the notes after the results.", "values": {"is_altermagnet": false, "largest_spin_moment_within_a_sphere_μB": 0.56}, "structure": {"cell": {"a": 5.503, "c": 8.099}, "sites": [["Ag", "2c", "1/3", "2/3", 0], ["Sn", "1a", 0, 0, 0], ["V", "3g", 0.3393, 0, 0.5], ["S", "2e", 0, 0, 0.3285], ["S", "4h", "1/3", "2/3", 0.3177]], "relaxed_in": "r²SCAN", "starting_structure": "a calculated one, made by putting other elements into a structure from the Materials Project or the Crystallography Open Database and relaxing it with the learned potential PET-OMat"}, "ground_state": {"method": "r²SCAN", "program": "dft", "energy_above_hull_meV_per_atom": 130, "magnetic_order": "antiferromagnetic"}, "notes_on_the_results": {"notes": ["In the calculated order, spins are opposed in 2/3 of the V–V pairs at 3.15 Å and in 2/3 at 3.23 Å. The real crystal's pattern can be another.", "It isn't an altermagnet, since a translation takes one spin's atoms to the other's, which makes the two spins' bands the same at every k-point. None of the orders that were searched is one.", "The remaining notes are on the crystal's structure and ground state.", "DFT often gives a metal weak moments that the real one lacks, so this one's may not be real.", "In its magnetic order, a distortion shifts atoms by up to 0.02 Å, which is averaged out in the structure that is given."]}}